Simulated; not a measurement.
{"step": "SiH2CH3* → CH3* + SiH2*", "face": "Mo(110)", "about": "Part of a network of reactions for the thermal atomic layer deposition of Mo on itself. The slab was cut from the crystal at rev-vdW-DF2's lattice (a = 3.149 Å), and is 6.7 Å thick, with its lowest 50% of atoms held. In rev-vdW-DF2's tests of this slab with Cl, CO and an adatom, a finer k-mesh than the energies' moved an energy of adsorption by up to 0.03 eV (1.5%), a wider cell (where the site was the same) by 0.02 eV (0.8%), and more held layers by 0.02 eV (0.9%), where the percentages are of those energies' mean size. ", "method": "Plane-wave PAW DFT in our DFT code. rev-vdW-DF2 made the structures and vibrations, from starts that learned potentials proposed, and r²SCAN+rVV10, optB88-vdW and RPBE are single points on those structures. optB88-vdW is close kin to rev-vdW-DF2, so their agreement shows little, and RPBE has no dispersion, so it binds large fragments too weakly. A star marks what is adsorbed. Each fragment is alone in its cell on a clean face, where a film that grows is crowded and rough. Energies are electronic, with no zero-point energy unless they say so. The slab is Mo64, with its lowest 32 atoms held, in a cell of 1.12 nm² by 22.5 Å, with a dipole correction. Its k-mesh is 2×2 shifted for structures and 3×3 for energies, which are extrapolated from a Gaussian smearing of 0.2 eV. Each energy had a search for lower electronic states. rev-vdW-DF2's also tested for a magnet, and the other methods have spin only where it found one. Wavenumbers are with the slab held still, so by the reduced mass the stretch of a bond to one of its atoms is too low, by up to about half where that atom is much the lighter. Reactants and products are each at their lowest found, and apart, from runs that aren't among those timed here. Atoms count as bonded within 1.22 times the sum of their covalent radii plus 0.1 Å, and hollows of different stacking aren't told apart.", "search": "The learned potential PET-MAD began 18 scans and 40 guesses with the bonds half made, and refined the lowest, which it also tried at 24 other places. Another learned potential climbed from 32 copies of the lowest tops. DFT tried 2 of the lowest paths, and a lower one may exist. Moves between sites and conformers are taken to be faster than the step. One calculator jumped between all these structures, which is the likely cause of any warning on its trajectory's energy.", "known_errors": ["Against 15 barriers of small molecules on Ru, Rh, Ir and NiAl, derived from measurements (three are those of functionals that match molecular beams, one of them RPBE), the mean absolute error was 0.41 eV (46% of the mean size) in rev-vdW-DF2, 0.50 (55%) in r²SCAN+rVV10, 0.35 (39%) in optB88-vdW and 0.16 (18%) in RPBE. On average rev-vdW-DF2 put the 7 from the gas 0.56 eV (77%) too low, the 5 splittings on the surface 0.29 eV (31%) too low and the 3 recombinations 0.28 eV (22%) too high. In rev-vdW-DF2, 29 differences between them of over 0.2 eV (0.87 on average) were 58% off, and 86% had the right sign. So rev-vdW-DF2 missed our pass mark (0.2 eV and 25%, with differences under 50% off and 85% right in sign). RPBE met it. Trends between faces are barely tested. No measured case had a halogen, a precursor or a large ligand, or was on Mo or a silicide.", "A random 162 steps were searched again on PET-MAD alone, about three times as hard and from another seed. In rev-vdW-DF2 its top was over 0.1 eV lower (about 14% of a typical barrier) in 24, and that much higher in 11. Only 10 of the lower ones were converged saddles that lead to the products, and those were at most 0.5 eV lower.", "As a test of the program alone, VASP made r²SCAN+rVV10 single points on the same structures for 1099 steps of smaller fragments without spin. Its barriers differed from our DFT code's by a mean 0.004 eV (0.6% of their mean size), and by at most 0.03."], "outcome": "The top is a saddle that was converged on DFT's forces, with a negative curvature along its mode. DFT relaxations from its two sides gave the structures before and after it. Those could stop at 0.05 eV/Å, so either may be a shelf and no true minimum.", "top_above_the_reactants_eV": {"rev-vdW-DF2": 1.03, "r²SCAN+rVV10": 1.08, "optB88-vdW": 1.06, "RPBE": 1.31, "range": "0.28 eV, 25% of their mean size (0.05 eV without RPBE)"}, "reaction_energy_eV": {"rev-vdW-DF2": -0.05, "r²SCAN+rVV10": -0.08, "optB88-vdW": 0.0, "RPBE": 0.23, "range": "0.31 eV, of values near zero (0.08 eV without RPBE)", "signs": "differ, but only by RPBE's"}, "rates": {"about": "By transition-state theory, at kT/h over the highest in free energy of the top and the two sides, with no tunnelling, diffusion or count of equivalent paths. Where two fragments meet, a constant is per site, and is to be multiplied by both coverages. The adsorbate's atoms vibrate harmonically on a rigid slab, with imaginary modes and those under 50 cm⁻¹ raised to that, which understates the entropy of what is loosely bound.", "°C": [200, 300, 400], "forward": {"rev-vdW-DF2_zero_point_change_to_the_top_eV": -0.03, "rev-vdW-DF2_prefactor_over_the_top_at_300_°C_per_s": "7.4e+11", "log10_rate_constant_per_s": {"rev-vdW-DF2": [1.2, 3.1, 4.4], "r²SCAN+rVV10": [0.7, 2.6, 4.0], "optB88-vdW": [0.9, 2.8, 4.1], "RPBE": [-1.7, 0.7, 2.3], "range": [2.9, 2.4, 2.1], "range_without_RPBE": [0.5, 0.5, 0.4]}}, "backward": {"rev-vdW-DF2_zero_point_change_to_the_top_eV": 0.03, "rev-vdW-DF2_prefactor_over_the_top_at_300_°C_per_s": "2.6e+12", "log10_rate_constant_per_s": {"rev-vdW-DF2": [0.7, 2.7, 4.2], "r²SCAN+rVV10": [-0.3, 1.9, 3.5], "optB88-vdW": [0.8, 2.9, 4.3], "RPBE": [0.7, 2.8, 4.2], "range": [1.1, 1.0, 0.8], "range_without_RPBE": [1.1, 1.0, 0.8]}}}, "in_rev-vdW-DF2": {"apart": {"SiH2CH3*": "Si to 3 Mo; H to 1 Mo (×2)", "CH3*": "C to 3 Mo", "SiH2*": "Si to 4 Mo; H to 1 Mo"}, "along_the_path": {"before": {"eV_against_the_top_on_the_structures_mesh": -0.41, "parting_C1–Si5_Å": 1.92, "bonded": "C to 1 Mo; H to 1 Mo (×2); Si to 3 Mo"}, "top": {"eV_against_the_top_on_the_structures_mesh": 0.0, "parting_C1–Si5_Å": 2.35, "bonded": "C to 2 Mo; H to 1 Mo (×2); Si to 3 Mo"}, "after": {"eV_against_the_top_on_the_structures_mesh": -0.52, "parting_C1–Si5_Å": 3.13, "bonded": "C to 3 Mo; H to 1 Mo (×2); Si to 3 Mo"}}, "at_the_top": {"bonds_to_the_slab_Å": {"C1–Mo(s)": [2.39, 2.54], "H3–Mo(s)": [2.06], "Si5–Mo(s)": [2.51, 2.52, 2.59], "H6–Mo(s)": [1.88]}, "own_bonds_Å": {"C1–H2": 1.11, "C1–H3": 1.15, "C1–H4": 1.11, "C1–Si5": 2.35, "Si5–H6": 1.67, "Si5–H7": 1.5}, "bader_charge_e": -0.64, "bader_charges_e": {"C1": -0.53, "H2": 0.04, "H3": -0.04, "H4": 0.02, "Si5": 1.08, "H6": -0.57, "H7": -0.63}, "work_function_eV": {"clean": 4.84, "with_it": 4.46}, "d_band_centre_of_the_bonded_atoms_when_clean_eV": -0.21, "largest_move_of_a_slab_atom_Å": 0.1, "wavenumbers_cm-1": "205i 127 184 195 271 322 342 466 532 570 693 744 1194 1204 1323 1420 1434 2099 2449 2835 2865", "structure_Å": "C1 0.00 0.00 2.08; H2 -0.46 -0.14 3.08; H3 0.55 -1.00 2.01; H4 0.78 0.76 2.29; Si5 -2.34 0.05 1.94; H6 -2.32 -1.62 1.88; H7 -2.53 0.15 3.42; Mo(s) 0.19 -1.50 0.04; Mo(s) -0.82 1.04 0.09; Mo(s) -2.63 -1.56 0.02; Mo(s) -3.58 1.13 0.04"}}, "run_times": ["a search for a fragment's poses with the learned potential PET-MAD (71 atoms): 267 s on 16 vCPUs (Intel Xeon).", "a search for a step's saddles with the learned potential PET-MAD (71 atoms): 1,345 s on 16 vCPUs (Intel Xeon).", "rev-vdW-DF2 search for a saddle and its ends in our DFT code, with the learned potential PET-MAD choosing the steps (71 atoms): 576 s on 16 vCPUs (AMD EPYC).", "rev-vdW-DF2 relaxation of a slab in our DFT code (64 atoms): 29 s on 16 vCPUs (AMD EPYC).", "rev-vdW-DF2 single point on a slab in our DFT code, with a search for lower electronic states, 3 runs (64 to 71 atoms): 19 to 288 s each on 16 vCPUs (AMD EPYC).", "r²SCAN+rVV10 single point on a slab in our DFT code, with a search for lower electronic states, 2 runs (64 to 71 atoms): 123 to 177 s each on 16 vCPUs (AMD EPYC, Intel Xeon).", "optB88-vdW single point on a slab in our DFT code, with a search for lower electronic states, 2 runs (64 to 71 atoms): 37 to 66 s each on 16 vCPUs (AMD EPYC, Intel Xeon).", "RPBE single point on a slab in our DFT code, with a search for lower electronic states, 2 runs (64 to 71 atoms): 32 to 47 s each on 16 vCPUs (AMD EPYC).", "searches for saddles and their ends with a learned potential, and not DFT (71 atoms): 12 s on one shared H100.", "rev-vdW-DF2 force constants of an adsorbate by finite differences in our DFT code, 2 runs (71 atoms): 241 to 975 s each on 16 vCPUs (AMD EPYC, Intel Xeon)."]}